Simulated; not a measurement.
{"material": "amorphous Zr₀.₆Al₀.₄O₁.₃₁N₀.₃₃ on GaN", "family": "amorphous insulators on GaN and silicon carbide", "design": {"channel": "GaN", "host": "Zr", "guest": "Al", "share": 0.4, "nitrogen": 0.2}, "what": "one periodic stack of amorphous Zr₀.₆Al₀.₄O₁.₃₁N₀.₃₃ and GaN(0001), with two interfaces", "formula": "Al18Ga120Zr27H18N136O66", "method": "Quenched from the melt with the learned potential PET-MAD, and partly relaxed in r²SCAN with the channel's inner planes held. The barriers use this stack's line-up, HSE06 edges for the channel, and dielectric-dependent PBE0 edges for the vibrating glass. The channel is two mirrored halves, whose backs are capped with hydrogen and face each other across a gap.", "check_against_measurements": {"summary": "Barriers for holes were compared with 18 photoemission values from three groups, mostly of simple oxides on GaN. A change of insulator within one group's values was 0.63 eV off, against 1.03 eV for predicting no change, but among the metal oxides alone it was hardly better than predicting no change. Barriers for electrons failed the same check (1.6 eV off, no better than no change), and oxynitrides, the interface's own dipole and the other properties are unchecked.", "properties": {"barrier for holes": {"bar": "missed, with an error in a change of 0.63 eV, where 0.5 was allowed and predicting no change gives 1.03", "least_change_taken_as_resolved": "0.65 eV"}}, "failed": {"barrier for electrons": "an error in a change of 1.63 eV, against a bar of 0.50 and 1.60 for predicting no change"}}, "known_limit": "Against 12 measured cases on GaN and SiC, ten of this method's conduction edges were within about 0.8 eV, as often high as low. MgO's was about 3 eV too low, and that of an oxide of Al and Ti 1.5 eV too high. So a change in the barrier for electrons between insulators was no better than predicting none.", "caveats": ["By our own rule, a cell is partly crystallised if its cations' strongest Bragg peak is over half a perfect crystal's. Glassy ones have 0.15 to 0.4 of it, and some lie between.", "The hybrid's gaps of these glasses can miss those of real films by about 2 eV either way. Silica's is 9.9 eV against a measured 8.9 (Afanas'ev and Stesmans, 2000), and MgO's barriers on GaN are 2.3 eV for holes and 0.1 for electrons, against a measured 1.2 and 2.8 (Supardan and colleagues, 2019)."], "against_photoemission": "This very pair wasn't compared. In the check's ZrO₂ on GaN, the insulator's conduction edge over the channel's valence edge is 0.32 eV below one group's measured value, and the barrier for holes is 0.75 eV above one group's measured value. Nitrogen moves the valence edge, and this design may miss by another amount.", "quench_ps": 13.8, "partly_crystallised": false, "strongest_bragg_peak_of_the_cations": 0.226, "barriers_ev": {"electrons": 1.348, "holes": 0.372}, "r2scan_gap_at_one_k_point_ev": 1.667, "largest_force_left_ev_angstrom": 0.093, "structure_from_learned_potential": {"lattice_angstrom": [[9.567, 5.524, 0.0], [-9.567, 5.524, 0.0], [0.0, 0.0, 46.245]], "sites_fractional": [["Ga", 0.0024, 0.4982, 0.609], ["Ga", 0.1664, 0.8293, 0.605], ["Ga", 0.0057, 0.0072, 0.6076], ["Ga", 0.1674, 0.3377, 0.6057], ["Ga", 0.3349, 0.6688, 0.6034], ["Ga", 0.3346, 0.1644, 0.6036], ["Ga", 0.5037, 0.4984, 0.6043], ["Ga", 0.6637, 0.8284, 0.6077], ["Ga", 0.5009, 0.9982, 0.6053], ["Ga", 0.6655, 0.3304, 0.6064], ["Ga", 0.8386, 0.6652, 0.6067], ["Ga", 0.8348, 0.1676, 0.6049], ["N", 0.1665, 0.6658, 0.5914], ["N", 0.3332, 0.9961, 0.5922], ["N", 0.1692, 0.171, 0.5923], ["N", 0.3369, 0.5005, 0.5923], ["N", 0.5043, 0.8342, 0.5919], ["N", 0.5004, 0.3301, 0.5913], ["N", 0.6727, 0.6679, 0.593], ["N", 0.8336, 0.9959, 0.5944], ["N", 0.6656, 0.1649, 0.5919], ["N", 0.8342, 0.4976, 0.5938], ["N", 0.0006, 0.8366, 0.5935], ["N", 0.001, 0.3344, 0.592], ["Ga", 0.1657, 0.666, 0.55], ["Ga", 0.3334, 0.9989, 0.5499], ["Ga", 0.1665, 0.1673, 0.5502], ["Ga", 0.3335, 0.4995, 0.55], ["Ga", 0.5011, 0.8337, 0.55], ["Ga", 0.5006, 0.3329, 0.5497], ["Ga", 0.6682, 0.6676, 0.5506], ["Ga", 0.8333, 0.9989, 0.5511], ["Ga", 0.6664, 0.1667, 0.5502], ["Ga", 0.834, 0.4995, 0.5511], ["Ga", 0.9997, 0.834, 0.5507], ["Ga", 0.0002, 0.3344, 0.5503], ["N", 0.0, 0.5, 0.5367], ["N", 0.1667, 0.8333, 0.5367], ["N", 0.0, 0.0, 0.5367], ["N", 0.1667, 0.3333, 0.5367], ["N", 0.3333, 0.6667, 0.5367], ["N", 0.3333, 0.1667, 0.5367], ["N", 0.5, 0.5, 0.5367], ["N", 0.6667, 0.8333, 0.5367], ["N", 0.5, 0.0, 0.5367], ["N", 0.6667, 0.3333, 0.5367], ["N", 0.8333, 0.6667, 0.5367], ["N", 0.8333, 0.1667, 0.5367], ["Ga", 0.0, 0.5, 0.4944], ["Ga", 0.1667, 0.8333, 0.4944], ["Ga", 0.0, 0.0, 0.4944], ["Ga", 0.1667, 0.3333, 0.4944], ["Ga", 0.3333, 0.6667, 0.4944], ["Ga", 0.3333, 0.1667, 0.4944], ["Ga", 0.5, 0.5, 0.4944], ["Ga", 0.6667, 0.8333, 0.4944], ["Ga", 0.5, 0.0, 0.4944], ["Ga", 0.6667, 0.3333, 0.4944], ["Ga", 0.8333, 0.6667, 0.4944], ["Ga", 0.8333, 0.1667, 0.4944], ["N", 0.1667, 0.6667, 0.4806], ["N", 0.3333, 1.0, 0.4806], ["N", 0.1667, 0.1667, 0.4806], ["N", 0.3333, 0.5, 0.4806], ["N", 0.5, 0.8333, 0.4806], ["N", 0.5, 0.3333, 0.4806], ["N", 0.6667, 0.6667, 0.4806], ["N", 0.8333, 1.0, 0.4806], ["N", 0.6667, 0.1667, 0.4806], ["N", 0.8333, 0.5, 0.4806], ["N", 0.0, 0.8333, 0.4806], ["N", 1.0, 0.3333, 0.4806], ["Ga", 0.1667, 0.6667, 0.4382], ["Ga", 0.3333, 1.0, 0.4382], ["Ga", 0.1667, 0.1667, 0.4382], ["Ga", 0.3333, 0.5, 0.4382], ["Ga", 0.5, 0.8333, 0.4382], ["Ga", 0.5, 0.3333, 0.4382], ["Ga", 0.6667, 0.6667, 0.4382], ["Ga", 0.8333, 1.0, 0.4382], ["Ga", 0.6667, 0.1667, 0.4382], ["Ga", 0.8333, 0.5, 0.4382], ["Ga", 0.0, 0.8333, 0.4382], ["Ga", 1.0, 0.3333, 0.4382], ["N", 0.0, 0.5, 0.4244], ["N", 0.1667, 0.8333, 0.4244], ["N", 0.0, 0.0, 0.4244], ["N", 0.1667, 0.3333, 0.4244], ["N", 0.3333, 0.6667, 0.4244], ["N", 0.3333, 0.1667, 0.4244], ["N", 0.5, 0.5, 0.4244], ["N", 0.6667, 0.8333, 0.4244], ["N", 0.5, 0.0, 0.4244], ["N", 0.6667, 0.3333, 0.4244], ["N", 0.8333, 0.6667, 0.4244], ["N", 0.8333, 0.1667, 0.4244], ["Ga", 0.0, 0.5, 0.3821], ["Ga", 0.1667, 0.8333, 0.3821], ["Ga", 0.0, 0.0, 0.3821], ["Ga", 0.1667, 0.3333, 0.3821], ["Ga", 0.3333, 0.6667, 0.3821], ["Ga", 0.3333, 0.1667, 0.3821], ["Ga", 0.5, 0.5, 0.3821], ["Ga", 0.6667, 0.8333, 0.3821], ["Ga", 0.5, 0.0, 0.3821], ["Ga", 0.6667, 0.3333, 0.3821], ["Ga", 0.8333, 0.6667, 0.3821], ["Ga", 0.8333, 0.1667, 0.3821], ["N", 0.1667, 0.6667, 0.3682], ["N", 0.3333, 1.0, 0.3682], ["N", 0.1667, 0.1667, 0.3682], ["N", 0.3333, 0.5, 0.3682], ["N", 0.5, 0.8333, 0.3682], ["N", 0.5, 0.3333, 0.3682], ["N", 0.6667, 0.6667, 0.3682], ["N", 0.8333, 1.0, 0.3682], ["N", 0.6667, 0.1667, 0.3682], ["N", 0.8333, 0.5, 0.3682], ["N", 0.0, 0.8333, 0.3682], ["N", 1.0, 0.3333, 0.3682], ["H", 0.3333, 1.0, 0.3462], ["H", 0.1667, 0.1667, 0.3462], ["H", 0.3333, 0.5, 0.3462], ["H", 0.5, 0.8333, 0.3462], ["H", 0.6667, 0.6667, 0.3462], ["H", 0.6667, 0.1667, 0.3462], ["H", 0.8333, 0.5, 0.3462], ["H", 0.0, 0.8333, 0.3462], ["H", 1.0, 0.3333, 0.3462], ["Ga", 0.0027, 0.5051, 0.0003], ["Ga", 0.1695, 0.8391, 0.9973], ["Ga", 1.0, 0.0022, 0.0012], ["Ga", 0.165, 0.3333, 0.0032], ["Ga", 0.3373, 0.6703, 0.0004], ["Ga", 0.3337, 0.1699, 0.0042], ["Ga", 0.5014, 0.5004, 0.9975], ["Ga", 0.6669, 0.8354, 0.9986], ["Ga", 0.5038, 0.0043, 0.0003], ["Ga", 0.6691, 0.34, 0.9995], ["Ga", 0.8345, 0.6697, 0.0008], ["Ga", 0.8359, 0.1726, 0.9978], ["N", 0.1699, 0.6727, 0.013], ["N", 0.3359, 0.0011, 0.0141], ["N", 0.1644, 0.1658, 0.016], ["N", 0.3358, 0.5015, 0.0136], ["N", 0.5026, 0.8374, 0.0137], ["N", 0.5039, 0.3384, 0.0145], ["N", 0.6658, 0.6687, 0.0131], ["N", 0.8321, 0.0032, 0.0131], ["N", 0.67, 0.1725, 0.0129], ["N", 0.8364, 0.5045, 0.0142], ["N", 0.0018, 0.8359, 0.0137], ["N", 0.999, 0.3369, 0.0143], ["Ga", 0.1671, 0.6678, 0.0556], ["Ga", 0.3334, 0.9988, 0.0562], ["Ga", 0.1658, 0.166, 0.0574], ["Ga", 0.3347, 0.5006, 0.056], ["Ga", 0.5007, 0.834, 0.056], ["Ga", 0.5017, 0.3352, 0.0564], ["Ga", 0.6662, 0.6669, 0.0556], ["Ga", 0.8327, 0.0004, 0.0556], ["Ga", 0.6675, 0.1678, 0.0556], ["Ga", 0.8338, 0.5005, 0.0562], ["Ga", 0.0008, 0.8336, 0.056], ["Ga", 0.999, 0.3335, 0.0563], ["N", 0.0, 0.5, 0.07], ["N", 0.1667, 0.8333, 0.07], ["N", 0.0, 0.0, 0.07], ["N", 0.1667, 0.3333, 0.07], ["N", 0.3333, 0.6667, 0.07], ["N", 0.3333, 0.1667, 0.07], ["N", 0.5, 0.5, 0.07], ["N", 0.6667, 0.8333, 0.07], ["N", 0.5, 0.0, 0.07], ["N", 0.6667, 0.3333, 0.07], ["N", 0.8333, 0.6667, 0.07], ["N", 0.8333, 0.1667, 0.07], ["Ga", 0.0, 0.5, 0.1123], ["Ga", 0.1667, 0.8333, 0.1123], ["Ga", 0.0, 0.0, 0.1123], ["Ga", 0.1667, 0.3333, 0.1123], ["Ga", 0.3333, 0.6667, 0.1123], ["Ga", 0.3333, 0.1667, 0.1123], ["Ga", 0.5, 0.5, 0.1123], ["Ga", 0.6667, 0.8333, 0.1123], ["Ga", 0.5, 0.0, 0.1123], ["Ga", 0.6667, 0.3333, 0.1123], ["Ga", 0.8333, 0.6667, 0.1123], ["Ga", 0.8333, 0.1667, 0.1123], ["N", 0.1667, 0.6667, 0.1262], ["N", 0.3333, 1.0, 0.1262], ["N", 0.1667, 0.1667, 0.1262], ["N", 0.3333, 0.5, 0.1262], ["N", 0.5, 0.8333, 0.1262], ["N", 0.5, 0.3333, 0.1262], ["N", 0.6667, 0.6667, 0.1262], ["N", 0.8333, 1.0, 0.1262], ["N", 0.6667, 0.1667, 0.1262], ["N", 0.8333, 0.5, 0.1262], ["N", 0.0, 0.8333, 0.1262], ["N", 1.0, 0.3333, 0.1262], ["Ga", 0.1667, 0.6667, 0.1685], ["Ga", 0.3333, 1.0, 0.1685], ["Ga", 0.1667, 0.1667, 0.1685], ["Ga", 0.3333, 0.5, 0.1685], ["Ga", 0.5, 0.8333, 0.1685], ["Ga", 0.5, 0.3333, 0.1685], ["Ga", 0.6667, 0.6667, 0.1685], ["Ga", 0.8333, 1.0, 0.1685], ["Ga", 0.6667, 0.1667, 0.1685], ["Ga", 0.8333, 0.5, 0.1685], ["Ga", 0.0, 0.8333, 0.1685], ["Ga", 1.0, 0.3333, 0.1685], ["N", 0.0, 0.5, 0.1823], ["N", 0.1667, 0.8333, 0.1823], ["N", 0.0, 0.0, 0.1823], ["N", 0.1667, 0.3333, 0.1823], ["N", 0.3333, 0.6667, 0.1823], ["N", 0.3333, 0.1667, 0.1823], ["N", 0.5, 0.5, 0.1823], ["N", 0.6667, 0.8333, 0.1823], ["N", 0.5, 0.0, 0.1823], ["N", 0.6667, 0.3333, 0.1823], ["N", 0.8333, 0.6667, 0.1823], ["N", 0.8333, 0.1667, 0.1823], ["Ga", 0.0, 0.5, 0.2246], ["Ga", 0.1667, 0.8333, 0.2246], ["Ga", 0.0, 0.0, 0.2246], ["Ga", 0.1667, 0.3333, 0.2246], ["Ga", 0.3333, 0.6667, 0.2246], ["Ga", 0.3333, 0.1667, 0.2246], ["Ga", 0.5, 0.5, 0.2246], ["Ga", 0.6667, 0.8333, 0.2246], ["Ga", 0.5, 0.0, 0.2246], ["Ga", 0.6667, 0.3333, 0.2246], ["Ga", 0.8333, 0.6667, 0.2246], ["Ga", 0.8333, 0.1667, 0.2246], ["N", 0.1667, 0.6667, 0.2385], ["N", 0.3333, 1.0, 0.2385], ["N", 0.1667, 0.1667, 0.2385], ["N", 0.3333, 0.5, 0.2385], ["N", 0.5, 0.8333, 0.2385], ["N", 0.5, 0.3333, 0.2385], ["N", 0.6667, 0.6667, 0.2385], ["N", 0.8333, 1.0, 0.2385], ["N", 0.6667, 0.1667, 0.2385], ["N", 0.8333, 0.5, 0.2385], ["N", 0.0, 0.8333, 0.2385], ["N", 1.0, 0.3333, 0.2385], ["H", 0.3333, 1.0, 0.2605], ["H", 0.1667, 0.1667, 0.2605], ["H", 0.3333, 0.5, 0.2605], ["H", 0.5, 0.8333, 0.2605], ["H", 0.6667, 0.6667, 0.2605], ["H", 0.6667, 0.1667, 0.2605], ["H", 0.8333, 0.5, 0.2605], ["H", 0.0, 0.8333, 0.2605], ["H", 1.0, 0.3333, 0.2605], ["O", 0.4503, 0.6492, 0.7986], ["O", 0.0648, 0.6775, 0.7003], ["O", 0.6996, 0.3821, 0.9599], ["O", 0.3115, 0.7484, 0.8558], ["O", 0.8433, 0.2771, 0.7604], ["O", 0.3688, 0.2124, 0.913], ["Zr", 0.3174, 0.5761, 0.8367], ["O", 0.7894, 0.4966, 0.9119], ["O", 0.8403, 0.6833, 0.96], ["Al", 0.9819, 0.4274, 0.7797], ["Al", 0.1588, 0.7597, 0.8712], ["O", 0.5542, 0.497, 0.6962], ["Al", 0.4204, 0.8696, 0.8844], ["O", 0.0615, 0.0531, 0.6477], ["O", 0.982, 0.1544, 0.6951], ["N", 0.0339, 0.5283, 0.6482], ["Zr", 0.9801, 0.453, 0.8441], ["O", 0.155, 0.5879, 0.8106], ["O", 0.7885, 0.5073, 0.7326], ["O", 0.7853, 0.3006, 0.8535], ["Al", 0.3972, 0.0373, 0.719], ["N", 0.103, 0.1978, 0.9109], ["O", 0.138, 0.14, 0.8571], ["Al", 0.202, 0.9564, 0.8224], ["N", 0.288, 0.5901, 0.6968], ["O", 0.3435, 0.7736, 0.754], ["N", 0.3042, 0.4998, 0.9141], ["O", 0.8253, 0.1692, 0.6438], ["N", 0.9346, 0.0348, 0.8037], ["Zr", 0.8309, 0.9939, 0.7139], ["N", 0.1661, 0.8647, 0.9564], ["Zr", 0.1241, 0.2247, 0.8205], ["O", 0.346, 0.6677, 0.9603], ["O", 0.3317, 0.1442, 0.644], ["O", 0.7269, 0.9731, 0.7532], ["Zr", 0.6701, 0.3734, 0.8235], ["O", 0.8349, 0.8381, 0.859], ["Zr", 0.4645, 0.8243, 0.673], ["O", 0.5087, 0.0188, 0.9591], ["O", 0.7915, 0.2796, 0.7015], ["O", 0.3117, 0.3982, 0.8118], ["Zr", 0.3126, 0.3264, 0.9378], ["O", 0.2871, 0.2975, 0.6865], ["Al", 0.226, 0.6842, 0.7213], ["Al", 0.1812, 0.9981, 0.6598], ["O", 0.161, 0.3584, 0.6463], ["O", 0.2849, 0.0414, 0.747], ["N", 0.6261, 0.9156, 0.8073], ["Al", 0.1175, 0.96, 0.731], ["O", 0.506, 0.1839, 0.696], ["Zr", 0.6854, 0.1625, 0.669], ["N", 0.193, 0.9334, 0.8608], ["Al", 0.0205, 0.6699, 0.6631], ["O", 0.5031, 0.9805, 0.6459], ["Zr", 0.4589, 0.4756, 0.7802], ["Zr", 0.4252, 0.1348, 0.7825], ["O", 0.995, 0.3003, 0.8025], ["Al", 0.9918, 0.8395, 0.9466], ["Zr", 0.1791, 0.7414, 0.784], ["Zr", 0.1856, 0.5947, 0.9326], ["O", 0.7042, 0.5542, 0.8435], ["O", 0.5331, 0.1108, 0.7468], ["Al", 0.5195, 0.9884, 0.8222], ["O", 0.6958, 0.1844, 0.9083], ["Al", 0.1401, 0.3654, 0.8936], ["O", 0.5122, 0.6316, 0.7445], ["Zr", 0.9266, 0.8738, 0.7819], ["O", 0.7913, 0.811, 0.6982], ["Al", 0.9648, 0.6238, 0.7329], ["Zr", 0.673, 0.7745, 0.8305], ["Zr", 0.3318, 0.1355, 0.8731], ["Zr", 0.8209, 0.6444, 0.8792], ["Zr", 0.5315, 0.7991, 0.7679], ["N", 0.3469, 0.9344, 0.8044], ["O", 0.0362, 0.7934, 0.7488], ["O", 0.6454, 0.836, 0.9582], ["Zr", 0.3746, 0.4764, 0.7149], ["O", 0.0582, 0.8208, 0.8034], ["O", 0.5219, 0.8356, 0.9086], ["N", 0.1409, 0.4005, 0.8543], ["N", 0.5098, 0.4955, 0.956], ["Zr", 0.4717, 0.3115, 0.6693], ["O", 0.3349, 0.6716, 0.6431], ["Al", 0.9982, 0.154, 0.9447], ["N", 0.5143, 0.2284, 0.8521], ["O", 0.5578, 0.9977, 0.8596], ["Zr", 0.6895, 0.663, 0.6697], ["N", 0.0786, 0.5723, 0.7522], ["O", 0.9816, 0.9881, 0.7423], ["O", 0.6242, 0.1549, 0.8038], ["O", 0.8272, 0.0067, 0.908], ["O", 0.1474, 0.2964, 0.964], ["O", 0.7283, 0.7299, 0.7906], ["O", 0.5371, 0.4868, 0.6428], ["O", 0.1873, 0.9949, 0.6965], ["Zr", 0.3493, 0.0317, 0.9408], ["O", 0.0223, 0.4216, 0.9076], ["Al", 0.1879, 0.5253, 0.6611], ["O", 0.9721, 0.8369, 0.9083], ["Zr", 0.6785, 0.0073, 0.9326], ["N", 0.8468, 0.1784, 0.9561], ["O", 0.2426, 0.1174, 0.8048], ["O", 0.6491, 0.9737, 0.692], ["O", 0.9875, 0.9946, 0.9599], ["O", 0.3188, 0.3653, 0.7505], ["Zr", 0.5116, 0.6613, 0.9295], ["Al", 0.6939, 0.5333, 0.9408], ["Al", 0.6293, 0.1751, 0.8726], ["O", 0.6245, 0.7798, 0.6481], ["O", 0.355, 0.8699, 0.703], ["O", 0.3337, 0.1796, 0.9647], ["O", 0.6332, 0.2962, 0.6459], ["O", 0.8571, 0.6663, 0.6495], ["N", 0.9851, 0.6184, 0.864], ["N", 0.5518, 0.3545, 0.7859], ["Al", 0.1131, 0.2119, 0.6698], ["O", 0.01, 0.5062, 0.9596], ["O", 0.2335, 0.7499, 0.9051], ["Zr", 0.9814, 0.0003, 0.8869], ["O", 0.6643, 0.6353, 0.9111], ["Zr", 0.7983, 0.1042, 0.79], ["Zr", 0.8403, 0.3578, 0.9325], ["Zr", 0.7093, 0.3029, 0.7361], ["O", 0.145, 0.8358, 0.6456], ["O", 0.4072, 0.0166, 0.899], ["O", 0.8768, 0.4591, 0.8054], ["O", 0.5079, 0.6579, 0.854]]}, "structure_after_r2scan": {"lattice_angstrom": [[9.567, 5.524, 0.0], [-9.567, 5.524, 0.0], [0.0, 0.0, 46.245]], "sites_fractional": [["Ga", 0.0009, 0.4977, 0.6094], ["Ga", 0.1661, 0.8289, 0.6056], ["Ga", 0.0061, 0.0062, 0.6081], ["Ga", 0.1671, 0.3374, 0.6057], ["Ga", 0.3344, 0.6671, 0.6039], ["Ga", 0.3353, 0.1651, 0.6042], ["Ga", 0.505, 0.4988, 0.6049], ["Ga", 0.6627, 0.8273, 0.6082], ["Ga", 0.4983, 0.9961, 0.6059], ["Ga", 0.6655, 0.3301, 0.6073], ["Ga", 0.8368, 0.6651, 0.6076], ["Ga", 0.8332, 0.1657, 0.6058], ["N", 0.1662, 0.6656, 0.5917], ["N", 0.332, 0.9958, 0.5923], ["N", 0.1692, 0.1706, 0.5926], ["N", 0.3372, 0.4997, 0.5924], ["N", 0.5032, 0.8333, 0.5922], ["N", 0.501, 0.3298, 0.5916], ["N", 0.6727, 0.6679, 0.5929], ["N", 0.834, 0.9953, 0.5947], ["N", 0.6642, 0.1637, 0.5925], ["N", 0.8331, 0.4978, 0.5941], ["N", 0.0005, 0.8358, 0.5938], ["N", 0.9992, 0.3328, 0.5924], ["Ga", 0.1658, 0.6661, 0.5502], ["Ga", 0.3333, 0.9989, 0.5501], ["Ga", 0.1666, 0.1674, 0.5504], ["Ga", 0.3337, 0.4995, 0.5502], ["Ga", 0.5011, 0.8338, 0.5502], ["Ga", 0.5008, 0.3329, 0.55], ["Ga", 0.6683, 0.6676, 0.5507], ["Ga", 0.8333, 0.9989, 0.5514], ["Ga", 0.6662, 0.1666, 0.5506], ["Ga", 0.8336, 0.4996, 0.5514], ["Ga", 0.9995, 0.8337, 0.551], ["Ga", 0.9998, 0.3341, 0.5506], ["N", 0.0, 0.5, 0.5367], ["N", 0.1667, 0.8333, 0.5367], ["N", 0.0, 0.0, 0.5367], ["N", 0.1667, 0.3333, 0.5367], ["N", 0.3333, 0.6667, 0.5367], ["N", 0.3333, 0.1667, 0.5367], ["N", 0.5, 0.5, 0.5367], ["N", 0.6667, 0.8333, 0.5367], ["N", 0.5, 0.0, 0.5367], ["N", 0.6667, 0.3333, 0.5367], ["N", 0.8333, 0.6667, 0.5367], ["N", 0.8333, 0.1667, 0.5367], ["Ga", 0.0, 0.5, 0.4944], ["Ga", 0.1667, 0.8333, 0.4944], ["Ga", 0.0, 0.0, 0.4944], ["Ga", 0.1667, 0.3333, 0.4944], ["Ga", 0.3333, 0.6667, 0.4944], ["Ga", 0.3333, 0.1667, 0.4944], ["Ga", 0.5, 0.5, 0.4944], ["Ga", 0.6667, 0.8333, 0.4944], ["Ga", 0.5, 0.0, 0.4944], ["Ga", 0.6667, 0.3333, 0.4944], ["Ga", 0.8333, 0.6667, 0.4944], ["Ga", 0.8333, 0.1667, 0.4944], ["N", 0.1667, 0.6667, 0.4806], ["N", 0.3333, 1.0, 0.4806], ["N", 0.1667, 0.1667, 0.4806], ["N", 0.3333, 0.5, 0.4806], ["N", 0.5, 0.8333, 0.4806], ["N", 0.5, 0.3333, 0.4806], ["N", 0.6667, 0.6667, 0.4806], ["N", 0.8333, 1.0, 0.4806], ["N", 0.6667, 0.1667, 0.4806], ["N", 0.8333, 0.5, 0.4806], ["N", 0.0, 0.8333, 0.4806], ["N", 1.0, 0.3333, 0.4806], ["Ga", 0.1667, 0.6667, 0.4382], ["Ga", 0.3333, 1.0, 0.4382], ["Ga", 0.1667, 0.1667, 0.4382], ["Ga", 0.3333, 0.5, 0.4382], ["Ga", 0.5, 0.8333, 0.4382], ["Ga", 0.5, 0.3333, 0.4382], ["Ga", 0.6667, 0.6667, 0.4382], ["Ga", 0.8333, 1.0, 0.4382], ["Ga", 0.6667, 0.1667, 0.4382], ["Ga", 0.8333, 0.5, 0.4382], ["Ga", 0.0, 0.8333, 0.4382], ["Ga", 1.0, 0.3333, 0.4382], ["N", 0.0, 0.5, 0.4244], ["N", 0.1667, 0.8333, 0.4244], ["N", 0.0, 0.0, 0.4244], ["N", 0.1667, 0.3333, 0.4244], ["N", 0.3333, 0.6667, 0.4244], ["N", 0.3333, 0.1667, 0.4244], ["N", 0.5, 0.5, 0.4244], ["N", 0.6667, 0.8333, 0.4244], ["N", 0.5, 0.0, 0.4244], ["N", 0.6667, 0.3333, 0.4244], ["N", 0.8333, 0.6667, 0.4244], ["N", 0.8333, 0.1667, 0.4244], ["Ga", 0.0, 0.5, 0.3821], ["Ga", 0.1667, 0.8333, 0.3821], ["Ga", 0.0, 0.0, 0.3821], ["Ga", 0.1667, 0.3333, 0.3821], ["Ga", 0.3333, 0.6667, 0.3821], ["Ga", 0.3333, 0.1667, 0.3821], ["Ga", 0.5, 0.5, 0.3821], ["Ga", 0.6667, 0.8333, 0.3821], ["Ga", 0.5, 0.0, 0.3821], ["Ga", 0.6667, 0.3333, 0.3821], ["Ga", 0.8333, 0.6667, 0.3821], ["Ga", 0.8333, 0.1667, 0.3821], ["N", 0.1667, 0.6667, 0.3682], ["N", 0.3333, 1.0, 0.3682], ["N", 0.1667, 0.1667, 0.3682], ["N", 0.3333, 0.5, 0.3682], ["N", 0.5, 0.8333, 0.3682], ["N", 0.5, 0.3333, 0.3682], ["N", 0.6667, 0.6667, 0.3682], ["N", 0.8333, 1.0, 0.3682], ["N", 0.6667, 0.1667, 0.3682], ["N", 0.8333, 0.5, 0.3682], ["N", 0.0, 0.8333, 0.3682], ["N", 1.0, 0.3333, 0.3682], ["H", 0.3333, 1.0, 0.3462], ["H", 0.1667, 0.1667, 0.3462], ["H", 0.3333, 0.5, 0.3462], ["H", 0.5, 0.8333, 0.3462], ["H", 0.6667, 0.6667, 0.3462], ["H", 0.6667, 0.1667, 0.3462], ["H", 0.8333, 0.5, 0.3462], ["H", 0.0, 0.8333, 0.3462], ["H", 1.0, 0.3333, 0.3462], ["Ga", 0.0, 0.503, 0.0004], ["Ga", 0.1662, 0.8374, 0.9977], ["Ga", 0.9981, 0.0003, 0.0009], ["Ga", 0.1609, 0.3293, 0.0024], ["Ga", 0.3343, 0.6677, 0.0003], ["Ga", 0.332, 0.1681, 0.0044], ["Ga", 0.4982, 0.4982, 0.9978], ["Ga", 0.6647, 0.8333, 0.9987], ["Ga", 0.5016, 0.0021, 0.0005], ["Ga", 0.6667, 0.3377, 1.0], ["Ga", 0.8316, 0.6671, 0.001], ["Ga", 0.8338, 0.1706, 0.9979], ["N", 0.1676, 0.6707, 0.013], ["N", 0.3341, 0.9993, 0.0143], ["N", 0.1625, 0.1638, 0.016], ["N", 0.3318, 0.4983, 0.0135], ["N", 0.5, 0.8348, 0.0138], ["N", 0.5018, 0.3367, 0.0147], ["N", 0.6635, 0.6669, 0.0132], ["N", 0.8304, 0.0014, 0.0132], ["N", 0.6677, 0.1704, 0.0132], ["N", 0.8345, 0.5028, 0.0144], ["N", 0.9988, 0.8338, 0.014], ["N", 0.9972, 0.3354, 0.0143], ["Ga", 0.1668, 0.6676, 0.0555], ["Ga", 0.3332, 0.9987, 0.0562], ["Ga", 0.1654, 0.1659, 0.0573], ["Ga", 0.3339, 0.4999, 0.0558], ["Ga", 0.5003, 0.8336, 0.0559], ["Ga", 0.5014, 0.3351, 0.0564], ["Ga", 0.6659, 0.6668, 0.0555], ["Ga", 0.8325, 0.0002, 0.0555], ["Ga", 0.6673, 0.1675, 0.0556], ["Ga", 0.8337, 0.5004, 0.0562], ["Ga", 0.0003, 0.8334, 0.056], ["Ga", 0.9989, 0.3333, 0.0562], ["N", 0.0, 0.5, 0.07], ["N", 0.1667, 0.8333, 0.07], ["N", 0.0, 0.0, 0.07], ["N", 0.1667, 0.3333, 0.07], ["N", 0.3333, 0.6667, 0.07], ["N", 0.3333, 0.1667, 0.07], ["N", 0.5, 0.5, 0.07], ["N", 0.6667, 0.8333, 0.07], ["N", 0.5, 0.0, 0.07], ["N", 0.6667, 0.3333, 0.07], ["N", 0.8333, 0.6667, 0.07], ["N", 0.8333, 0.1667, 0.07], ["Ga", 0.0, 0.5, 0.1123], ["Ga", 0.1667, 0.8333, 0.1123], ["Ga", 0.0, 0.0, 0.1123], ["Ga", 0.1667, 0.3333, 0.1123], ["Ga", 0.3333, 0.6667, 0.1123], ["Ga", 0.3333, 0.1667, 0.1123], ["Ga", 0.5, 0.5, 0.1123], ["Ga", 0.6667, 0.8333, 0.1123], ["Ga", 0.5, 0.0, 0.1123], ["Ga", 0.6667, 0.3333, 0.1123], ["Ga", 0.8333, 0.6667, 0.1123], ["Ga", 0.8333, 0.1667, 0.1123], ["N", 0.1667, 0.6667, 0.1262], ["N", 0.3333, 1.0, 0.1262], ["N", 0.1667, 0.1667, 0.1262], ["N", 0.3333, 0.5, 0.1262], ["N", 0.5, 0.8333, 0.1262], ["N", 0.5, 0.3333, 0.1262], ["N", 0.6667, 0.6667, 0.1262], ["N", 0.8333, 1.0, 0.1262], ["N", 0.6667, 0.1667, 0.1262], ["N", 0.8333, 0.5, 0.1262], ["N", 0.0, 0.8333, 0.1262], ["N", 1.0, 0.3333, 0.1262], ["Ga", 0.1667, 0.6667, 0.1685], ["Ga", 0.3333, 1.0, 0.1685], ["Ga", 0.1667, 0.1667, 0.1685], ["Ga", 0.3333, 0.5, 0.1685], ["Ga", 0.5, 0.8333, 0.1685], ["Ga", 0.5, 0.3333, 0.1685], ["Ga", 0.6667, 0.6667, 0.1685], ["Ga", 0.8333, 1.0, 0.1685], ["Ga", 0.6667, 0.1667, 0.1685], ["Ga", 0.8333, 0.5, 0.1685], ["Ga", 0.0, 0.8333, 0.1685], ["Ga", 1.0, 0.3333, 0.1685], ["N", 0.0, 0.5, 0.1823], ["N", 0.1667, 0.8333, 0.1823], ["N", 0.0, 0.0, 0.1823], ["N", 0.1667, 0.3333, 0.1823], ["N", 0.3333, 0.6667, 0.1823], ["N", 0.3333, 0.1667, 0.1823], ["N", 0.5, 0.5, 0.1823], ["N", 0.6667, 0.8333, 0.1823], ["N", 0.5, 0.0, 0.1823], ["N", 0.6667, 0.3333, 0.1823], ["N", 0.8333, 0.6667, 0.1823], ["N", 0.8333, 0.1667, 0.1823], ["Ga", 0.0, 0.5, 0.2246], ["Ga", 0.1667, 0.8333, 0.2246], ["Ga", 0.0, 0.0, 0.2246], ["Ga", 0.1667, 0.3333, 0.2246], ["Ga", 0.3333, 0.6667, 0.2246], ["Ga", 0.3333, 0.1667, 0.2246], ["Ga", 0.5, 0.5, 0.2246], ["Ga", 0.6667, 0.8333, 0.2246], ["Ga", 0.5, 0.0, 0.2246], ["Ga", 0.6667, 0.3333, 0.2246], ["Ga", 0.8333, 0.6667, 0.2246], ["Ga", 0.8333, 0.1667, 0.2246], ["N", 0.1667, 0.6667, 0.2385], ["N", 0.3333, 1.0, 0.2385], ["N", 0.1667, 0.1667, 0.2385], ["N", 0.3333, 0.5, 0.2385], ["N", 0.5, 0.8333, 0.2385], ["N", 0.5, 0.3333, 0.2385], ["N", 0.6667, 0.6667, 0.2385], ["N", 0.8333, 1.0, 0.2385], ["N", 0.6667, 0.1667, 0.2385], ["N", 0.8333, 0.5, 0.2385], ["N", 0.0, 0.8333, 0.2385], ["N", 1.0, 0.3333, 0.2385], ["H", 0.3333, 1.0, 0.2605], ["H", 0.1667, 0.1667, 0.2605], ["H", 0.3333, 0.5, 0.2605], ["H", 0.5, 0.8333, 0.2605], ["H", 0.6667, 0.6667, 0.2605], ["H", 0.6667, 0.1667, 0.2605], ["H", 0.8333, 0.5, 0.2605], ["H", 0.0, 0.8333, 0.2605], ["H", 1.0, 0.3333, 0.2605], ["O", 0.4561, 0.6428, 0.801], ["O", 0.0601, 0.677, 0.7005], ["O", 0.6938, 0.377, 0.9606], ["O", 0.2998, 0.7486, 0.8564], ["O", 0.8283, 0.2774, 0.762], ["O", 0.3741, 0.2136, 0.9137], ["Zr", 0.3076, 0.5744, 0.8376], ["O", 0.7782, 0.4882, 0.9121], ["O", 0.8344, 0.6766, 0.9603], ["Al", 0.965, 0.4289, 0.7804], ["Al", 0.1463, 0.7579, 0.8723], ["O", 0.5516, 0.5035, 0.6963], ["Al", 0.4122, 0.8647, 0.8846], ["O", 0.0663, 0.0524, 0.6481], ["O", 0.992, 0.1628, 0.6949], ["N", 0.0278, 0.5256, 0.6488], ["Zr", 0.969, 0.4479, 0.8445], ["O", 0.1503, 0.5893, 0.8118], ["O", 0.7791, 0.4799, 0.7256], ["O", 0.7748, 0.2959, 0.8541], ["Al", 0.3714, 0.0302, 0.719], ["N", 0.1067, 0.1904, 0.9104], ["O", 0.128, 0.1401, 0.8567], ["Al", 0.1815, 0.9525, 0.8232], ["N", 0.2779, 0.587, 0.6977], ["O", 0.3413, 0.7622, 0.7564], ["N", 0.2971, 0.4931, 0.9146], ["O", 0.8131, 0.1545, 0.6446], ["N", 0.925, 0.0372, 0.8039], ["Zr", 0.8274, 0.016, 0.7136], ["N", 0.1607, 0.8624, 0.957], ["Zr", 0.1101, 0.2233, 0.8206], ["O", 0.3375, 0.6607, 0.9603], ["O", 0.3376, 0.1469, 0.6445], ["O", 0.7193, 0.977, 0.7539], ["Zr", 0.6569, 0.3721, 0.8242], ["O", 0.8204, 0.8338, 0.8602], ["Zr", 0.4453, 0.8121, 0.6746], ["O", 0.5028, 0.0134, 0.9595], ["O", 0.7718, 0.2042, 0.7058], ["O", 0.2925, 0.3967, 0.8112], ["Zr", 0.3041, 0.3173, 0.9382], ["O", 0.2912, 0.2973, 0.6856], ["Al", 0.217, 0.6806, 0.7232], ["Al", 0.1884, 0.0011, 0.6604], ["O", 0.1588, 0.357, 0.6462], ["O", 0.2537, 0.0056, 0.7495], ["N", 0.6159, 0.9108, 0.8086], ["Al", 0.0963, 0.9528, 0.7299], ["O", 0.5054, 0.1814, 0.6964], ["Zr", 0.6667, 0.1425, 0.6686], ["N", 0.1641, 0.9285, 0.8621], ["Al", 0.0177, 0.6697, 0.6634], ["O", 0.4903, 0.9736, 0.6464], ["Zr", 0.439, 0.4629, 0.7803], ["Zr", 0.4079, 0.1261, 0.7838], ["O", 0.9798, 0.3036, 0.8041], ["Al", 0.9848, 0.8325, 0.9465], ["Zr", 0.1802, 0.743, 0.7857], ["Zr", 0.1762, 0.5859, 0.9327], ["O", 0.6905, 0.5595, 0.8429], ["O", 0.5085, 0.1084, 0.747], ["Al", 0.5084, 0.9831, 0.8231], ["O", 0.6842, 0.1757, 0.9089], ["Al", 0.1348, 0.3571, 0.8938], ["O", 0.4987, 0.6176, 0.7454], ["Zr", 0.9157, 0.878, 0.7797], ["O", 0.7929, 0.8289, 0.6978], ["Al", 0.9477, 0.6178, 0.7315], ["Zr", 0.6582, 0.7579, 0.8315], ["Zr", 0.3221, 0.1348, 0.8742], ["Zr", 0.8105, 0.6393, 0.8802], ["Zr", 0.5366, 0.7937, 0.7694], ["N", 0.3334, 0.933, 0.8073], ["O", 0.9805, 0.7825, 0.7435], ["O", 0.6383, 0.8315, 0.9587], ["Zr", 0.3673, 0.4723, 0.7152], ["O", 0.0498, 0.8228, 0.8004], ["O", 0.515, 0.8336, 0.9091], ["N", 0.1327, 0.3995, 0.8552], ["N", 0.5039, 0.4929, 0.9565], ["Zr", 0.479, 0.3188, 0.6699], ["O", 0.3282, 0.6624, 0.6433], ["Al", 0.9836, 0.1374, 0.9422], ["N", 0.5065, 0.2316, 0.8542], ["O", 0.5485, 0.9966, 0.8603], ["Zr", 0.6929, 0.6733, 0.6712], ["N", 0.0654, 0.5787, 0.7534], ["O", 0.9786, 0.0069, 0.7418], ["O", 0.6077, 0.1501, 0.8047], ["O", 0.8399, 0.0097, 0.9121], ["O", 0.1359, 0.2833, 0.9636], ["O", 0.7185, 0.7407, 0.7882], ["O", 0.5448, 0.4877, 0.6428], ["O", 0.1993, 0.0035, 0.6977], ["Zr", 0.3441, 0.0261, 0.941], ["O", 0.0133, 0.4069, 0.9089], ["Al", 0.1807, 0.5206, 0.6616], ["O", 0.9614, 0.8247, 0.9084], ["Zr", 0.6738, 0.0009, 0.9329], ["N", 0.8388, 0.1731, 0.9565], ["O", 0.2317, 0.1162, 0.8059], ["O", 0.6282, 0.9485, 0.6914], ["O", 0.9806, 0.9861, 0.9603], ["O", 0.3038, 0.3522, 0.7492], ["Zr", 0.5006, 0.6523, 0.9293], ["Al", 0.6856, 0.5268, 0.9411], ["Al", 0.6202, 0.1731, 0.8732], ["O", 0.6206, 0.7751, 0.6475], ["O", 0.3434, 0.8635, 0.7049], ["O", 0.3297, 0.1742, 0.965], ["O", 0.6378, 0.2954, 0.647], ["O", 0.8577, 0.6713, 0.6501], ["N", 0.9735, 0.6119, 0.8651], ["N", 0.5336, 0.3473, 0.788], ["Al", 0.1184, 0.2131, 0.6694], ["O", 0.0026, 0.5009, 0.9599], ["O", 0.2215, 0.7415, 0.9058], ["Zr", 0.9809, 0.9909, 0.8853], ["O", 0.6561, 0.629, 0.9115], ["Zr", 0.7866, 0.1037, 0.7914], ["Zr", 0.8315, 0.3498, 0.9328], ["Zr", 0.694, 0.279, 0.7342], ["O", 0.1475, 0.8366, 0.6465], ["O", 0.3884, 0.0066, 0.8984], ["O", 0.8648, 0.4629, 0.8065], ["O", 0.4954, 0.661, 0.8567]]}, "definitions": "The barrier for holes is the channel's valence edge less the insulator's, and that for electrons is the insulator's conduction edge less the channel's. By our own rule, the glass's valence edge passes over one filled level for every 20 anions, which in oxides usually puts it 0.2 to 0.7 eV under the highest, and with nitrogen can put it further. Its conduction edge passes over up to as many empty levels that are spread over fewer than ten atoms.", "run_times": ["r²SCAN and HSE06 on the channel's crystal (4 atoms): 11 s on 16 vCPUs (Intel Xeon).", "melt, quench and vibrations of the glass with PET-MAD, 6 runs (111 atoms): 1,572 to 2,628 s each on 4 vCPUs (AMD EPYC).", "r²SCAN relaxation of the glass in the DFT code, 6 runs (111 atoms): 192 to 548 s each on 16 vCPUs (Intel Xeon).", "levels of the glass in the DFT code, once with HSE06 and twice with dielectric-dependent PBE0, 6 runs (111 atoms): 330 to 561 s each on 16 vCPUs (Intel Xeon).", "melt and quench of the insulator on the channel with PET-MAD, 10 runs (295 atoms): 1,022 to 1,912 s each on 16 vCPUs (AMD EPYC).", "r²SCAN relaxation of the stack in the DFT code, 10 runs (385 atoms): 374 to 1,370 s each on 16 vCPUs (AMD EPYC, Intel Xeon)."]}